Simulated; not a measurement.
{"material": "amorphous Al₈₄Hf₁₆ oxide", "family": "amorphous high-κ oxides", "design": {"base": "Al", "second": "Hf", "second_percent": 16, "third": null, "third_percent": 0, "fourth": null, "fourth_percent": 0, "nitrogen": 0}, "nominal_atomic_percent": {"Al": 32.56, "Hf": 6.2, "O": 61.24}, "method": "One cell of this glass, which learned potentials quenched from the melt and DFT then relaxed. One cell's values scatter about the glass's. Springs kept the hot anions from pairing. So fast a quench leaves more disorder than a real glass has, and the composition may really crystallise or unmix. VASP then calculated the cells in r²SCAN+rVV10 at one k-point, without spin. A cell counts as relaxed if no force is over 0.15 eV/Å. A learned potential proposes how the ions follow a strain or a field, and directions in which it slides are pinned. That can leave one cell's modulus a fifth too high. The moduli are Voigt's averages, an upper bound. Neighbours are counted within 1.32 times the cation's usual distance to its three nearest anions, and their means are over the cations. The mean bond length averages each kind of bond's median. The formation energy is from the elements' crystals and molecules, whose runs had their own cutoff and k-meshes, with no correction. The electrons' responses are plain r²SCAN's. The spectrum is of independent electrons on a finer mesh, with the empty bands raised by HSE06's shift. Tauc's line is fitted where α is 30,000 to 200,000 per cm, and no gap is given where it ends well below the cells' lowest transitions. The index is at 633 nm, from ε∞ in a finite field, with that spectrum's dispersion.", "check_against_measurements": {"summary": "Against measurements on dense films and bulk glasses of oxides and oxynitrides, this method's mean error, and its root-mean-square error in a change, were: density 1% low and 5% (45 cases); Young's modulus 18% low and 21% (29 cases); index 1% high and 3% (34 cases); dielectric constant κ 3% low and 37% (76 cases); Tauc gap 13% low and 23% (31 cases, and 1 with no value). Over amorphous materials of all sorts, they were 1% high and 2% for 50 bond lengths, and 1% high and 13% for 53 coordination numbers. No formation energy or thermal conductivity was compared.", "properties": {"density": {"bar": "met", "least_change_taken_as_resolved": "12%"}, "Young's modulus": {"bar": "missed, with an error in a change of 21% (23% among films), against a bar of 11% and 64% for predicting no change", "least_change_taken_as_resolved": "26%"}, "refractive index": {"bar": "missed, with an error in a change of 4.1% among films, against a bar of 3.5% and 19% for predicting no change", "least_change_taken_as_resolved": "7%"}, "dielectric constant κ": {"bar": "missed, with an error in a change of 37% (45% among films), against a bar of 15% and 90% for predicting no change", "least_change_taken_as_resolved": "57%"}, "Tauc gap": {"bar": "missed, with an error in a change of 23%, against a bar of 9% and 39% for predicting no change", "least_change_taken_as_resolved": "26%"}, "mean bond length": {"bar": "missed, with an error in a change of 2.7% among films, against a bar of 2% and 22% for predicting no change", "least_change_taken_as_resolved": "4%"}, "mean coordination number": {"bar": "missed, with an error in a change of 13% (15% among films), against a bar of 10% and 69% for predicting no change", "least_change_taken_as_resolved": "17%"}}}, "atoms_in_the_cell": {"Al": 32, "Hf": 6, "O": 60}, "density_g_per_cm3": 4.336, "youngs_modulus_gpa": 145.997, "mean_coordination": 4.789, "mean_bond_length_angstrom": 1.862, "formation_energy_ev_per_atom": -3.292, "static_dielectric_constant": 9.418, "refractive_index": 1.74, "tauc_gap_ev": 5.966, "bulk_modulus_gpa": 110.16, "shear_modulus_gpa": 57.069, "electronic_dielectric_constant": 2.974, "hse06_gap_between_levels_at_gamma_ev": 5.43, "failures": [], "structure_from_the_learned_potential": {"cubic_cell_side_angstrom": 10.355, "positions_angstrom": {"Al": [[7.517, 1.47, 5.332], [2.105, 1.777, 6.982], [7.661, 1.262, 2.736], [0.929, 2.864, 2.952], [6.514, 6.489, 7.576], [1.199, 2.296, 9.889], [5.254, 10.048, 1.308], [7.017, 1.221, 7.968], [3.382, 3.932, 9.333], [5.245, 7.517, 1.195], [4.444, 0.9, 5.91], [0.942, 0.034, 4.631], [6.317, 7.203, 4.81], [8.643, 9.166, 3.364], [5.919, 5.017, 2.259], [7.861, 4.318, 4.613], [1.425, 9.692, 0.243], [8.678, 3.936, 1.516], [9.359, 8.735, 8.666], [0.752, 4.382, 5.718], [6.598, 9.094, 9.147], [1.978, 9.233, 7.425], [3.999, 9.088, 3.946], [8.07, 6.58, 2.774], [7.852, 6.22, 10.128], [3.815, 0.457, 9.025], [2.527, 6.854, 0.291], [4.125, 7.077, 8.474], [6.157, 3.786, 9.639], [0.644, 6.392, 7.944], [0.61, 5.078, 0.501], [3.226, 6.61, 5.786]], "Hf": [[4.359, 2.29, 1.837], [3.048, 4.949, 3.18], [9.173, 3.369, 7.597], [1.079, 7.82, 3.035], [4.927, 3.974, 6.345], [9.169, 0.76, 0.19]], "O": [[4.554, 3.386, 0.24], [2.299, 6.725, 4.143], [6.853, 4.088, 6.125], [8.457, 2.181, 1.426], [2.583, 2.962, 2.316], [2.635, 1.966, 8.783], [10.134, 9.354, 10.08], [9.171, 5.283, 0.392], [1.021, 6.531, 9.694], [7.521, 2.635, 3.998], [0.508, 1.474, 3.832], [3.414, 5.684, 9.35], [4.807, 3.557, 8.277], [9.525, 7.5, 2.446], [4.897, 3.77, 3.04], [2.249, 9.351, 3.944], [4.618, 7.752, 4.964], [4.807, 5.94, 7.087], [9.966, 2.164, 9.168], [3.568, 0.11, 7.212], [7.331, 6.98, 6.177], [6.733, 5.408, 9.017], [4.02, 7.771, 10.228], [4.483, 6.048, 1.965], [7.828, 0.19, 4.216], [1.886, 8.4, 1.29], [2.956, 7.756, 7.236], [8.092, 10.164, 8.778], [3.925, 0.588, 0.543], [8.535, 10.161, 1.873], [6.914, 6.584, 1.322], [6.847, 4.09, 1.014], [5.681, 7.939, 8.227], [1.574, 5.742, 6.544], [1.71, 3.937, 9.972], [5.661, 0.328, 8.856], [0.916, 0.987, 0.694], [7.346, 8.0, 3.62], [4.512, 0.336, 4.318], [0.129, 3.621, 1.574], [6.266, 8.925, 0.479], [6.577, 5.646, 3.862], [4.672, 8.77, 2.362], [8.45, 1.579, 6.789], [2.331, 9.702, 9.123], [9.35, 4.196, 5.62], [7.371, 2.702, 8.885], [0.322, 8.202, 7.627], [1.331, 4.175, 4.094], [10.194, 9.083, 4.215], [9.681, 5.215, 8.07], [6.009, 1.073, 2.054], [6.053, 1.391, 6.388], [3.805, 5.04, 5.05], [3.498, 2.417, 6.037], [0.85, 3.026, 6.9], [1.266, 0.239, 6.391], [8.067, 7.654, 9.116], [1.782, 5.88, 1.679], [8.644, 4.894, 3.031]]}}, "structure_relaxed_by_dft": {"cubic_cell_side_angstrom": 10.349, "positions_angstrom": {"Al": [[7.518, 1.459, 5.33], [2.104, 1.781, 6.981], [7.673, 1.252, 2.733], [0.925, 2.855, 2.942], [6.508, 6.479, 7.57], [1.198, 2.303, 9.885], [5.26, 10.041, 1.306], [7.009, 1.221, 7.962], [3.388, 3.932, 9.341], [5.238, 7.514, 1.191], [4.439, 0.901, 5.901], [0.93, 0.028, 4.634], [6.303, 7.193, 4.802], [8.642, 9.144, 3.357], [5.914, 5.011, 2.25], [7.858, 4.311, 4.606], [1.429, 9.692, 0.25], [8.675, 3.935, 1.508], [9.361, 8.738, 8.662], [0.751, 4.377, 5.714], [6.604, 9.086, 9.141], [1.983, 9.23, 7.421], [3.994, 9.087, 3.937], [8.053, 6.579, 2.767], [7.852, 6.222, 10.118], [3.81, 0.457, 9.021], [2.533, 6.852, 0.3], [4.122, 7.078, 8.469], [6.148, 3.783, 9.642], [0.646, 6.39, 7.942], [0.611, 5.08, 0.496], [3.222, 6.596, 5.787]], "Hf": [[4.359, 2.273, 1.855], [3.045, 4.938, 3.18], [9.146, 3.376, 7.589], [1.075, 7.812, 3.044], [4.93, 3.972, 6.342], [9.164, 0.769, 0.18]], "O": [[4.556, 3.38, 0.255], [2.291, 6.711, 4.149], [6.865, 4.071, 6.135], [8.443, 2.184, 1.416], [2.581, 2.95, 2.32], [2.634, 1.966, 8.778], [10.132, 9.356, 10.073], [9.169, 5.287, 0.39], [1.035, 6.53, 9.687], [7.52, 2.626, 3.996], [0.497, 1.456, 3.807], [3.432, 5.682, 9.356], [4.807, 3.559, 8.275], [9.507, 7.504, 2.456], [4.895, 3.768, 3.036], [2.24, 9.339, 3.947], [4.611, 7.752, 4.957], [4.802, 5.933, 7.083], [9.955, 2.187, 9.17], [3.566, 0.116, 7.204], [7.322, 6.97, 6.168], [6.728, 5.409, 9.013], [4.016, 7.779, 10.217], [4.475, 6.046, 1.957], [7.83, 0.179, 4.215], [1.882, 8.397, 1.297], [2.957, 7.752, 7.226], [8.09, 10.165, 8.767], [3.923, 0.588, 0.544], [8.554, 10.159, 1.876], [6.9, 6.577, 1.313], [6.845, 4.091, 1.008], [5.682, 7.931, 8.223], [1.579, 5.727, 6.548], [1.715, 3.94, 9.967], [5.654, 0.329, 8.854], [0.913, 0.993, 0.692], [7.322, 7.997, 3.611], [4.49, 0.355, 4.297], [0.131, 3.621, 1.568], [6.268, 8.917, 0.479], [6.568, 5.638, 3.86], [4.665, 8.766, 2.357], [8.447, 1.579, 6.79], [2.326, 9.698, 9.118], [9.345, 4.206, 5.609], [7.358, 2.7, 8.884], [0.328, 8.2, 7.622], [1.325, 4.163, 4.09], [10.182, 9.068, 4.229], [9.67, 5.221, 8.063], [6.022, 1.069, 2.053], [6.052, 1.374, 6.381], [3.805, 5.033, 5.047], [3.5, 2.422, 6.034], [0.843, 3.019, 6.89], [1.266, 0.242, 6.389], [8.064, 7.662, 9.116], [1.78, 5.876, 1.682], [8.628, 4.892, 3.022]]}}, "run_times": ["melt and quench on the learned potential PET-MAD-S 1.6, 6 runs (98 atoms): 6,262 to 6,915 s each on 4 vCPUs (AMD EPYC).", "r²SCAN+rVV10 relaxation in VASP, 6 runs (98 atoms): 182 to 388 s each on 16 vCPUs (AMD EPYC, Intel Xeon).", "r²SCAN response to a field in VASP, 4 runs (98 atoms): 482 to 893 s each on 16 vCPUs (AMD EPYC).", "r²SCAN+rVV10 force constants in VASP, 4 runs (98 atoms): 388 to 671 s each on 16 vCPUs (AMD EPYC, Intel Xeon).", "r²SCAN+rVV10 elastic constants in VASP, 6 runs (98 atoms): 420 to 745 s each on 16 vCPUs (AMD EPYC, Intel Xeon).", "HSE06 levels in VASP, 4 runs (98 atoms): 98 to 168 s each on 16 vCPUs (AMD EPYC, Intel Xeon).", "r²SCAN optical spectrum in VASP, 4 runs (98 atoms): 250 to 460 s each on 16 vCPUs (AMD EPYC)."]}